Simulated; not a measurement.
{"formula": "Mg3WO6", "space_group": "R-3", "property": "relaxed structure and formation energy", "method": {"name": "r²SCAN", "program": "dft", "known_error": "On oxides and halides in our tests, it missed measured formation enthalpies by 0.07 eV per atom and volumes by 1% on average. Its competing phases and elements may have used one too. Put on one zero, their energies agreed within 0.13 meV per atom in nine of ten, but about one magnetic run in fifty ended in another state."}, "notes": ["A learned potential took the relaxation's first steps, and DFT finished it. No distortion of lower symmetry was looked for, except any that an order of spins or orbitals brings, so the crystal may be unstable against one.", "The values with spin–orbit coupling rest on a further run, with no atom moved. All the others leave it out.", "The hull is built from a list of measured and predicted phases of these elements, in the same method. Most of those were relaxed by a learned potential and then loosely by DFT, which in a few left the potential's cell as it was.", "In our tests the cohesive energies of 22 transition metals missed by 0.4 eV per atom on average, and a compound carries its elements' errors in proportion.", "A label such as W1 counts that element's sites, in the structure's order.", "The formation energy is relative to hcp Mg, bcc W and O₂ molecules.", "In a wide-gap oxide of Ti, V, Nb, Ta, Mo or W, the gap in r²SCAN is typically 0 to 15% below the measured edge of absorption, by our tests.", "With spin–orbit coupling a gap in r²SCAN is usually too narrow, so it needn't be nearer the real one than the gap without."], "values": {"formation_energy_eV_per_atom": -2.749, "energy_above_hull_meV_per_atom": 33, "cohesive_energy_eV_per_atom": 5.76, "band_gap_eV": 3.76, "gap_is_direct": false, "least_direct_gap_eV": 3.84, "density_g_per_cm3": 5.38, "volume_Å3_per_atom": 10.89, "magnetic_order": "none", "formation_energy_with_spin_orbit_eV_per_atom": -2.744, "band_gap_with_spin_orbit_eV": 3.66, "least_direct_gap_with_spin_orbit_eV": 3.77, "dimensions_of_bonding": 3, "is_polar": false, "nearest_neighbours_Å": {"W–O": 1.91, "Mg–O": 2.01}, "neighbours": {"Mg": "6 O at 2.01 to 2.22 Å", "W1": "6 O at 1.91 Å [WO₆ octahedron]", "W2": "6 O at 1.92 Å [WO₆ octahedron, angles 87 to 93°]", "O1": "1 W at 1.91 Å and 3 Mg (1 at 2.03, 1 at 2.09 and 1 at 2.20 Å)", "O2": "1 W at 1.92 Å and 3 Mg (1 at 2.01, 1 at 2.16 and 1 at 2.22 Å)"}, "shortest_distances_of_other_pairs_Å": {"Mg–W": 3.02, "Mg–Mg": 3.16}, "lowest_mixture_of_other_formulas": [{"formula": "MgWO4", "space_group": "P2/c", "share_of_atoms": 0.6, "formation_energy_eV_per_atom": -2.655, "structure_is_from": "the Materials Project"}, {"formula": "MgO", "space_group": "Fm-3m", "share_of_atoms": 0.4, "formation_energy_eV_per_atom": -2.973, "structure_is_from": "the Materials Project"}], "energy_above_that_mixture_meV_per_atom": 33}, "structure": {"cell": {"a": 8.619, "c": 10.155}, "sites": [["Mg", "18f", 0.0423, 0.2698, 0.2075], ["W", "3a", 0, 0, 0], ["W", "3b", 0, 0, 0.5], ["O", "18f", 0.0211, 0.1862, 0.8859], ["O", "18f", 0.0248, 0.1979, 0.3974]], "relaxed_in": "r²SCAN", "before_relaxation": {"source": "a calculated one from the Alexandria database", "space_group": "R-3", "cell": {"a": 8.734, "c": 10.341}, "sites": [["Mg", "18f", 0.0415, 0.2686, 0.2088], ["W", "3a", 0, 0, 0], ["W", "3b", 0, 0, 0.5], ["O", "18f", 0.0211, 0.1865, 0.8852], ["O", "18f", 0.0263, 0.1994, 0.3977]]}}, "notes_on_the_results": {"notes": ["Through its 6 O, Mg shares edges with 4 Mg and 2 W, and corners with 4 Mg (Mg–O–Mg 119 to 122°) and 2 W. Through its 6 O, each W shares edges with 6 Mg, and corners with 6 Mg.", "Another structure of this formula, one from the Materials Project in space group P2_1/c, lies 30 meV per atom above the crystal.", "The relaxed crystal is itself among the listed phases, one from Alexandria.", "No moments survive from a start with parallel spins.", "The band gap is indirect, from the zone-boundary point k = (0, 1, 0.5) to the zone-boundary point k = (0.5, 0.5, 0). The least direct gap lies at a point near k = (0, 0, 1.1). Here k is in the reciprocal axes of the conventional cell."]}, "run_times": {"relaxation_and_ground_state": ["The learned potential PET-MAD, first guess at the structure, which DFT may not use (20 atoms): 13 s on 4 vCPUs (Intel Xeon).", "r²SCAN single point, 2 runs (20 atoms): 5 s (32 k-points) and 13 s (54 k-points, spin-polarised) on 4 vCPUs (AMD EPYC).", "r²SCAN single point (20 atoms, 196 k-points): 7 s on 16 vCPUs (AMD EPYC).", "r²SCAN relaxation (20 atoms, 54 k-points, 4 steps): 7 s on 16 vCPUs (AMD EPYC).", "r²SCAN single point with band energies, 2 runs (20 atoms, 54 k-points): 7 s (bands at 63 k-points) and 8 s (bands at 47 k-points) on 16 vCPUs (AMD EPYC).", "r²SCAN+SOC single point with band energies, 2 runs (20 atoms, 32 k-points): 8 s (with a search for the band edges over many further k-points) and 9 s (bands at 11 k-points) on 16 vCPUs (AMD EPYC).", "Together these used 14 vCPU-minutes."]}}